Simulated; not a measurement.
{"reaction": "Si(vinyl)4 → Si(vinyl)3 + vinyl", "what": "Loss of vinyl from tetravinylsilane as a radical, in the gas", "ligands": {"vinyl": "vinyl"}, "about": "Each species is calculated as one uncharged molecule in vacuum, in its lowest form found, whatever its form in a real solid, liquid or vapour. Molecules are chosen to fill series, and some have never been made.", "series": ["Loss of vinyl from M(vinyl)4 as a radical, in the gas", "Loss of X from SiX4 as a radical, in the gas", "Loss of vinyl from Si(vinyl)Z3 as a radical, in the gas"], "method": {"program": "The DFT code, in Gaussian basis sets, with all electrons and scalar relativity (X2C).", "structures": "Shapes, conformers and spins were searched with the learned potential OrbMol-v2. The lowest few of each spin were then relaxed in PBE0-D3(BJ), which also gave the harmonic vibrations. That used x2c-TZVPPall on C and H, and the energies' basis on other atoms.", "energies": "Single points on those structures, each with a search for lower electronic states, in x2c-TZVPPall (quadruple zeta from K on) with added diffuse functions, and with no counterpoise correction. Open shells are unrestricted, and so is a singlet where that lowers it. Each species has the spin that is lowest in ωB97M-V, which is the main method. ωB97M(2) is a double hybrid.", "CCSD(T)": "On restricted Hartree–Fock orbitals, in x2c-TZVPPall, plus MP2's change on going to x2c-QZVPPall with added diffuse functions. Hf to Hg instead have cc-pwCVTZ-PP and cc-pwCVQZ-PP, with core potentials. The valence is correlated, with any shells just under it, and the rest is frozen. It isn't extrapolated to a complete basis.", "thermal_terms": "An ideal gas at 1 bar, of rigid rotors with PBE0-D3(BJ)'s unscaled harmonic vibrations. The entropy of modes under about 100 cm⁻¹ is damped by Grimme's formula. Only one conformer counts, so entropies and free energies of floppy molecules are rough. All the methods share these terms, and the spin–orbit shift.", "charges_and_bond_orders": "Intrinsic charges and spin populations come from the DFT code's own form of intrinsic atomic orbitals, and bond orders are Wiberg–Mayer indices in similar orbitals.", "spin_orbit_coupling": "Only degenerate radicals' first-order lowering is counted, from their PBE0 orbitals, or for a free atom from the DFT code's built-in PBE atom."}, "check_against_measurements": "This reaction counts as unchecked, as the check had too few cases like it. On 36 measured main-group bond enthalpies (nearly all to H, halogens or alkyls, and none of them to Ga or In), ωB97M-V is off by a mean of 10 kJ/mol (3.1%), and passes the marks that were set beforehand.", "check_of_the_search": "Of 139 random reactions that were searched again, with 2.5 times the effort and other random starts, 0 of 263 species and 2 of 32 saddles came out over 4 kJ/mol lower. The largest fall in a barrier was 41 kJ/mol (13%). The reaction enthalpies moved by a mean of 0.1 kJ/mol (0.04%). That leaves out 1 whose repeat hadn't ended.", "products_less_reactants": {"enthalpy_at_298_K_kJ_per_mol": {"ωB97M-V": 406.6, "PBE0-D3(BJ)": 376.4, "r²SCAN-D4": 351.2, "ωB97M(2)": 410.6, "CCSD(T)": 402.0}, "agreement": "The 5 values agree on its sign. They span 59 kJ/mol, or 15% of ωB97M-V's.", "its_parts_kJ_per_mol": {"ωB97M-V electronic energy": 422.9, "spin–orbit shift": 0.0, "PBE0-D3(BJ) zero-point energy": -19.8, "heating to 298 K": 3.5}, "PBE0-D3(BJ)_entropy_at_298_K_J_per_mol_K": 181, "ωB97M-V_Gibbs_energy_at_1_bar_kJ_per_mol": {"298 K": 353, "500 K": 315, "700 K": 277}, "D3(BJ)_dispersion's_part_of_PBE0's_value_kJ_per_mol": 13.2}, "the_broken_bond_in_PBE0-D3(BJ)": {"ligand": "vinyl", "distances_Å": {"Si–C": 1.867}, "bond_order": 0.87, "relaxed_force_constant_N_per_m": 291, "ligand's_intrinsic_charge_e": -0.28, "ligand's_Bader_charge_e": -0.71, "electronic_energy_to_part_the_unrelaxed_fragments_kJ_per_mol": 423, "their_relaxation_afterwards_kJ_per_mol": {"the rest": -11, "the ligand": -19}}, "ceilings_on_the_rate": {"method": "A rough ceiling, as no path was searched: the equilibrium constant, times the rate at which the two products would rejoin if every collision of hard spheres 5 Å across did so, and at most kT/h. A barrier to rejoining, a change of spin or the need to line up makes the real rate lower, perhaps by powers of ten. It's the forward rate alone, in the high-pressure limit, so a small molecule at a reactor's pressure can be far slower, and a surface far faster. The rates aren't checked against measurements, and an error of 10 kJ/mol changes one 8-fold at 300 °C. The methods share their entropies, whose error can be tenfold too, and isn't in the spread.", "200 °C": {"log10_of_the_rate_per_s": {"ωB97M-V": -25.4, "PBE0-D3(BJ)": -22.0, "r²SCAN-D4": -19.3, "ωB97M(2)": -25.8, "CCSD(T)": -24.9}, "spread_across_methods_in_powers_of_ten": 6.6, "in_ωB97M-V": {"set_by": "the products' parting", "ΔH_kJ_per_mol": 406, "log10_of_the_prefactor_of_exp(−ΔH/RT)_per_s": 19.5}}, "300 °C": {"log10_of_the_rate_per_s": {"ωB97M-V": -17.5, "PBE0-D3(BJ)": -14.8, "r²SCAN-D4": -12.5, "ωB97M(2)": -17.9, "CCSD(T)": -17.1}, "spread_across_methods_in_powers_of_ten": 5.4, "in_ωB97M-V": {"set_by": "the products' parting", "ΔH_kJ_per_mol": 406, "log10_of_the_prefactor_of_exp(−ΔH/RT)_per_s": 19.4}}, "400 °C": {"log10_of_the_rate_per_s": {"ωB97M-V": -12.0, "PBE0-D3(BJ)": -9.7, "r²SCAN-D4": -7.7, "ωB97M(2)": -12.3, "CCSD(T)": -11.7}, "spread_across_methods_in_powers_of_ten": 4.6, "in_ωB97M-V": {"set_by": "the products' parting", "ΔH_kJ_per_mol": 405, "log10_of_the_prefactor_of_exp(−ΔH/RT)_per_s": 19.4}}}, "species": [{"species": "Si(vinyl)4", "name": "tetravinylsilane", "formula": "C8H12Si", "spin": "singlet", "starts_relaxed": {"by the learned potential": 48, "by DFT, until clearly higher": 2}, "in_PBE0-D3(BJ)": {"bonds_to_the_centre": [{"ligand": "vinyl", "count": 4, "distances_Å": {"Si–C": 1.865}, "bond_order": 0.88, "relaxed_force_constant_N_per_m": 293, "ligand's_intrinsic_charge_e": -0.28}], "angles_degrees": {"C–Si–C": [109, 110]}, "centre's_charge_e": {"intrinsic": 1.12, "Bader": 2.86}, "dipole_moment_D": 0.25, "highest_filled_level_eV": -7.65, "orbital_gap_eV": 6.91, "zero_point_energy_kJ_per_mol": 449.7, "entropy_at_298_K_J_per_mol_K": 450, "strongest_harmonic_infrared_bands_[cm⁻¹,km/mol]": [[714, 115], [745, 206], [1004, 81], [1440, 73], [3121, 63]], "atoms_Å": "Si 0.000 0.000 0.000; C -2.272 1.320 1.047; C -1.063 0.823 1.293; H -2.711 1.276 0.054; H -2.874 1.792 1.818; H -0.678 0.901 2.310; C 2.501 1.019 -0.855; C 1.754 0.614 0.169; H 3.524 1.360 -0.728; H 2.119 1.024 -1.871; H 2.202 0.630 1.161; C -1.243 -0.475 -2.494; C -0.640 0.408 -1.702; H -1.622 -0.210 -3.476; H -1.386 -1.506 -2.186; H -0.532 1.429 -2.066; C -0.900 -2.466 1.058; C -0.030 -1.847 0.264; H -1.658 -1.914 1.606; H -0.897 -3.544 1.195; H 0.708 -2.454 -0.259"}}, {"species": "Si(vinyl)3", "name": "trivinylsilicon", "formula": "C6H9Si", "spin": "doublet", "⟨S²⟩_in_ωB97M-V": 0.771, "starts_relaxed": {"by the learned potential": 48, "by DFT, until clearly higher": 3}, "in_PBE0-D3(BJ)": {"bonds_to_the_centre": [{"ligand": "vinyl", "count": 3, "distances_Å": {"Si–C": 1.833}, "bond_order": 1.0, "relaxed_force_constant_N_per_m": 280, "ligand's_intrinsic_charge_e": -0.28}], "angles_degrees": {"C–Si–C": [117]}, "centre's_charge_e": {"intrinsic": 0.85, "Bader": 2.31}, "centre's_intrinsic_spin_population": 0.71, "dipole_moment_D": 0.37, "highest_filled_level_eV": -4.87, "orbital_gap_eV": 2.74, "zero_point_energy_kJ_per_mol": 333.7, "entropy_at_298_K_J_per_mol_K": 398, "strongest_harmonic_infrared_bands_[cm⁻¹,km/mol]": [[516, 30], [753, 37], [959, 95], [1014, 37], [1029, 30]], "atoms_Å": "Si 0.000 0.000 0.000; C 2.811 0.296 -0.010; C 1.749 -0.460 0.295; H 2.708 1.300 -0.408; H 3.827 -0.061 0.129; H 1.939 -1.457 0.689; C -1.409 2.423 -0.370; C -0.308 1.701 -0.610; H -2.200 2.067 0.282; H -1.561 3.401 -0.815; H 0.437 2.129 -1.278; C -0.979 -1.582 2.128; C -1.236 -0.687 1.166; H -1.768 -2.002 2.744; H 0.027 -1.929 2.339; H -2.273 -0.393 1.018"}}, {"species": "vinyl", "name": "vinyl radical", "formula": "C2H3", "smiles": "[CH]=C", "spin": "doublet", "⟨S²⟩_in_ωB97M-V": 0.762}], "run_times": ["search over shapes, conformers and spins, with the learned potential OrbMol-v2, 3 runs (5 to 21 atoms): 14 to 87 s each on 4 vCPUs (AMD EPYC).", "PBE0-D3(BJ) relaxations and vibrations, in the DFT code, 2 runs (16 to 21 atoms): 147 to 155 s each on 8 vCPUs (AMD EPYC).", "single points in four functionals, with PBE0's charges and bond orders, in the DFT code, 2 runs (16 to 21 atoms): 67 to 86 s each on 8 vCPUs (AMD EPYC, Intel Xeon).", "PBE0-D3(BJ) relaxations and vibrations, in the DFT code (5 atoms): 19 s on 4 vCPUs (AMD EPYC).", "single points in four functionals, with PBE0's charges and bond orders, in the DFT code (5 atoms): 16 s on 4 vCPUs (AMD EPYC).", "CCSD(T) in a triple-zeta basis, and MP2 in a quadruple-zeta one, in the DFT code (21 atoms): 246 s on 32 vCPUs (AMD EPYC).", "CCSD(T) in a triple-zeta basis, and MP2 in a quadruple-zeta one, in the DFT code (16 atoms): 725 s on 16 vCPUs (AMD EPYC).", "CCSD(T) in a triple-zeta basis, and MP2 in a quadruple-zeta one, in the DFT code (5 atoms): 8 s on 4 vCPUs (AMD EPYC).", "PBE0-D3(BJ) single points of the two unrelaxed fragments, in the DFT code (16 atoms): 5 s on 4 vCPUs (AMD EPYC)."]}